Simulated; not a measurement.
{"formula": "Sc2NiIn2Sn4", "space_group": "Cmmm", "property": "electric field gradients and quadrupole couplings", "method": {"name": "r²SCAN", "program": "our DFT code", "known_error": "In our tests on 74 crystals, 83 quadrupole couplings of various elements lay typically 10% from the measured ones, and within 25% four times in five, though small ones can be far off."}, "notes": ["The gradients are for atoms at rest. Vzz is the tensor's principal value of largest size. A coupling is the size of eQVzz/h, for the isotope's tabulated quadrupole moment Q (Stone, IAEA, INDC(NDS)-0833, 2021). A site's number counts its element's sites in the structure's order.", "Spin–orbit coupling is left out, which can move the gradients at and beside In and Sn. In our tests it moved some heavy elements' by next to nothing, and Bi's in Bi₂Se₃ by over half.", "The gradient at Ni is less sure than the known error says. In our repeats of gradients over 0.3 × 10²¹ V/m² that passed our other checks, our DFT code's and VASP's sizes differed by over a quarter at 17 of 48 sites of Ni and 12 of 44 of Ir, against 4% of all others."], "caution": "Some of these results are doubtful; see the notes after them.", "values": {"sites": {"Sc": {"Vzz_1e21_V_per_m2": -0.12, "asymmetry": 0.26, "isotope": "45Sc", "quadrupole_coupling_size_MHz": 0.646, "highest_NQR_line_MHz": 0.137}, "Ni": {"Vzz_1e21_V_per_m2": -0.56, "asymmetry": 0.32, "isotope": "61Ni", "quadrupole_coupling_size_MHz": 2.18, "highest_NQR_line_MHz": 1.11}, "In": {"Vzz_1e21_V_per_m2": 5.99, "asymmetry": 0.34, "Vzz_axis": "along c", "isotope": "115In", "quadrupole_coupling_size_MHz": 112, "highest_NQR_line_MHz": 18.5}, "Sn1": {"Vzz_1e21_V_per_m2": 5.18, "asymmetry": 0.5}, "Sn2": {"Vzz_1e21_V_per_m2": 16.2, "asymmetry": 0.76}}}, "structure": {"cell": {"a": 4.244, "b": 22.011, "c": 4.274}, "sites": [["Sc", "4i", 0, 0.1831, 0], ["Ni", "2c", 0.5, 0, 0.5], ["In", "4j", 0, 0.073, 0.5], ["Sn", "4i", 0, 0.4283, 0], ["Sn", "4j", 0, 0.2974, 0.5]], "relaxed_in": "r²SCAN", "starting_structure": "a calculated one, made by putting other elements into a structure from the Materials Project or the Crystallography Open Database and relaxing it with the learned potential PET-OMat"}, "ground_state": {"method": "r²SCAN", "program": "our DFT code", "energy_above_hull_meV_per_atom": 12, "magnetic_order": "none"}, "notes_on_the_results": {"notes": ["By Löwdin's projections, In's p orbital along the axis of Vzz holds 0.66 electrons, and the two across it 0.74 each on average. These counts move charge from anions to cations, so they compare only between sites with like neighbours, and to about 0.03 electron. In our tests an imbalance of under 0.2 electron followed the gradient poorly.", "At Sc, Ni, Sn1 and Sn2, a coarser mesh of k-points may change the gradient by up to a quarter, or by 0.04 × 10²¹ V/m² where it is small."]}, "run_times": {"this_property": ["Our DFT code, r²SCAN single point with electric field gradients, 2 runs (9 atoms): 17 s (900 k-points) and 27 s (2,160 k-points) on 16 vCPUs (AMD EPYC).", "Our DFT code, r²SCAN single point (9 atoms, 480 k-points): 46 s on 4 vCPUs (AMD EPYC).", "Together these used 15 vCPU-minutes."]}}